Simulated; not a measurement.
{"material": "amorphous Si₀.₈Zr₀.₂O₂ on monolayer MoS₂", "family": "amorphous insulators on monolayer channels", "design": {"channel": "MoS2", "host": "Si", "guest": "Zr", "share": 0.2, "nitrogen": 0}, "what": "one periodic stack of amorphous Si₀.₈Zr₀.₂O₂ and monolayer MoS₂, with two interfaces", "formula": "Mo12Zr8H8O84S24Si32", "method": "A stack is periodic, with one perfect trigonal prismatic sheet of 12 formula units between the two faces of a film of the insulator. The film was melted and quenched alone by the learned potential PET-MAD, with every mass set to 25 u, and four hydrogens on each face, which extra anions balance (two H₂O in an oxide). Restraints kept it within 21 Å, the anions apart, and each hydrogen on an anion near its face. That potential, with D3's dispersion, laid the sheet on the film and set the stack's height. Then r²SCAN+rVV10 relaxed its atoms for up to about eight steps at Γ, and r²SCAN at one other k-point lined up the sheet and the film's middle by the potentials at their atoms. The insulator's edges are medians over 6 cells of the glass alone, which PET-MAD quenched and r²SCAN relaxed. They are from PBE0 with 1/ε∞ of exact exchange, in one snapshot of PET-MAD's zero-point and 300 K vibrations. The sheet is cut from the 2H crystal, as r²SCAN+rVV10 relaxes that. Its edges are the free sheet's in HSE06, each moved as spin–orbit coupling moves r²SCAN's. The code is our DFT code, but for the crystal, the spin–orbit shifts and the glass's ε∞, which are VASP's.", "check_against_measurements": {"summary": "This method failed its check, against 20 barriers for holes by photoemission on MoS₂ and WS₂ of one or more layers. A change of insulator was 1.31 eV off (root mean square), where 0.5 was allowed and predicting no change gives 1.28. The values were 1.0 eV off, and the worst, one each of TiO₂ and ZnO, 2.5 eV. Three changes of channel on silica were 0.95 eV off, against 0.57. Six conduction edges by internal photoemission were from 0.4 eV too low to 1.4 eV too high. These figures are from before hydrogen was tethered to the anions in the melt. The channel's gap, which the barrier for electrons subtracts, is unchecked, as are the density, the permittivity and the bonds.", "properties": {}}, "caveats": ["The barriers rest on the dipoles of the film's faces, which the potential and the assumed amount of hydrogen set, and the standard errors leave that out. The potential feels no long-range field, and nothing keeps a film unpolarised. So a stack's barriers are for the film's middle, between faces whose own can differ by 2 eV. An insulator that is grown on a sheet may meet it quite differently, and its screening of the sheet's gap isn't included.", "A stack has a gap if r²SCAN gives it over 0.3 eV at its one k-point. The others are averaged in, and the mean is unsound if they are the majority.", "By our own rule, a cell is partly crystallised if its cations' strongest Bragg peak is over half a perfect crystal's. Glassy ones have 0.15 to 0.4 of it, and some lie between.", "The hybrid's gaps of these glasses can miss those of real films by about 2 eV either way. Silica's is 9.9 eV against a measured 8.9 (Afanas'ev and Stesmans, 2000).", "The quick quench leaves defects in some films, such as molecules of water, or silicon with under four anions."], "against_photoemission": "This very pair wasn't compared. In the check's SiO₂ on monolayer MoS₂, the insulator's conduction edge over the channel's valence edge is 1.41 eV above one group's measured value. In the check's SiO₂ on multilayer MoS₂, the insulator's conduction edge over the channel's valence edge is 0.97 eV above one group's measured value. This design may miss by another amount.", "this_stack": {"electron_barrier_ev": 3.217, "hole_barrier_ev": 3.676, "r2scan_gap_at_one_k_point_ev": 2.132}, "mean_of_all_stacks": {"electron_barrier_ev": 2.997, "hole_barrier_ev": 3.896, "percent_with_a_gap": 100.0}, "partly_crystallised": false, "strongest_bragg_peak_of_the_cations": 0.235, "closest_pair_across_without_hydrogen": {"atoms": "S–O", "angstrom": 2.96}, "hydrogens_on_no_anion": 0, "oxygens_with_two_or_more_hydrogens": 0, "silicons_with_under_four_anions": 0, "quench_ps": 13.8, "structure_from_learned_potential": {"lattice_angstrom": [[11.0, 0.0, 0.0], [-5.5, 9.526, 0.0], [0.0, 0.0, 28.006]], "sites_fractional": [["Mo", 0.1778, 0.6657, 0.0569], ["S", 0.8431, 0.3327, 0.002], ["S", 0.8434, 0.332, 0.1131], ["Mo", 0.3438, 0.9997, 0.0568], ["S", 0.009, 0.6642, 0.0028], ["S", 0.0127, 0.6669, 0.1124], ["Mo", 0.1768, 0.1659, 0.0569], ["S", 0.8429, 0.8313, 0.0018], ["S", 0.8434, 0.8321, 0.1127], ["Mo", 0.3422, 0.4981, 0.057], ["S", 0.0097, 0.166, 0.0016], ["S", 0.0106, 0.1662, 0.1123], ["Mo", 0.5095, 0.8327, 0.057], ["S", 0.176, 0.4983, 0.0015], ["S", 0.1766, 0.4991, 0.1125], ["Mo", 0.5089, 0.332, 0.0573], ["S", 0.1766, 0.9988, 0.0015], ["S", 0.1774, 0.9999, 0.1123], ["Mo", 0.6758, 0.6649, 0.0574], ["S", 0.3432, 0.3324, 0.0015], ["S", 0.3424, 0.3323, 0.1125], ["Mo", 0.8433, 0.999, 0.0571], ["S", 0.5096, 0.6655, 0.0018], ["S", 0.5086, 0.6656, 0.1125], ["Mo", 0.6768, 0.1663, 0.0575], ["S", 0.3437, 0.8331, 0.0012], ["S", 0.3436, 0.834, 0.1124], ["Mo", 0.8426, 0.4981, 0.0578], ["S", 0.511, 0.1668, 0.0018], ["S", 0.5094, 0.1658, 0.1126], ["Mo", 0.0105, 0.8324, 0.0572], ["S", 0.6758, 0.4984, 0.0023], ["S", 0.675, 0.4987, 0.1131], ["Mo", 0.0097, 0.3325, 0.0572], ["S", 0.6768, 0.0, 0.0017], ["S", 0.6762, 0.9991, 0.1126], ["Zr", 0.565, 0.9474, 0.3468], ["O", 0.0098, 0.2521, 0.8332], ["O", 0.4662, 0.7796, 0.4684], ["O", 0.4072, 0.473, 0.3237], ["O", 0.2609, 0.5932, 0.2995], ["O", 0.3193, 0.2425, 0.6996], ["O", 0.2864, 0.8746, 0.4825], ["O", 0.1206, 0.7353, 0.9039], ["O", 0.1338, 0.7228, 0.3844], ["O", 0.5641, 0.5526, 0.7133], ["O", 0.6876, 0.2212, 0.452], ["O", 0.0737, 0.4866, 0.7881], ["O", 0.3826, 0.5152, 0.4509], ["O", 0.4116, 0.925, 0.3935], ["O", 0.5852, 0.3714, 0.3283], ["Si", 0.9507, 0.1399, 0.4754], ["O", 0.2162, 0.9792, 0.3567], ["O", 0.449, 0.3651, 0.543], ["Si", 0.9634, 0.4499, 0.7454], ["O", 0.1937, 0.6133, 0.4648], ["Si", 0.9847, 0.5997, 0.8804], ["O", 0.7062, 0.6861, 0.634], ["Zr", 0.9233, 0.8321, 0.5067], ["O", 0.7849, 0.6408, 0.5472], ["Si", 0.9363, 0.6745, 0.2609], ["Si", 0.265, 0.0059, 0.4942], ["Si", 0.2264, 0.5706, 0.5766], ["O", 0.0642, 0.5028, 0.565], ["O", 0.0643, 0.5328, 0.7], ["Zr", 0.8329, 0.9305, 0.2823], ["Zr", 0.7809, 0.2383, 0.3914], ["Si", 0.6316, 0.2793, 0.6441], ["O", 0.0519, 0.0391, 0.8343], ["O", 0.3596, 0.2405, 0.278], ["O", 0.7335, 0.0157, 0.3901], ["Si", 0.3203, 0.7522, 0.4923], ["O", 0.6667, 0.8171, 0.7293], ["O", 0.8191, 0.8753, 0.5595], ["Si", 0.4013, 0.4909, 0.8236], ["Si", 0.8704, 0.2268, 0.6784], ["O", 0.4549, 0.4678, 0.6271], ["Si", 0.4234, 0.3338, 0.326], ["O", 0.633, 0.8681, 0.2955], ["O", 0.8619, 0.0229, 0.7731], ["O", 0.8445, 0.4897, 0.7579], ["O", 0.2264, 0.974, 0.6759], ["Si", 0.3389, 0.1346, 0.6659], ["O", 0.6496, 0.7195, 0.4322], ["O", 0.0027, 0.6771, 0.5033], ["Si", 0.8903, 0.646, 0.7785], ["O", 0.3302, 0.757, 0.2232], ["O", 0.0118, 0.7502, 0.743], ["O", 0.9018, 0.9783, 0.4687], ["O", 0.9487, 0.4056, 0.4546], ["O", 0.8828, 0.2846, 0.7329], ["O", 0.0749, 0.0919, 0.3905], ["Si", 0.4342, 0.486, 0.57], ["O", 0.838, 0.5358, 0.2929], ["Si", 0.4857, 0.6738, 0.433], ["O", 0.3436, 0.2518, 0.3741], ["Si", 0.5974, 0.5357, 0.6588], ["Si", 0.0074, 0.129, 0.7994], ["Zr", 0.001, 0.6113, 0.4358], ["O", 0.0276, 0.4774, 0.8777], ["Zr", 0.0313, 0.8223, 0.6777], ["O", 0.248, 0.5784, 0.6341], ["O", 0.6449, 0.1527, 0.3403], ["O", 0.2841, 0.4694, 0.557], ["O", 0.9243, 0.9158, 0.6936], ["O", 0.828, 0.4537, 0.3809], ["Si", 0.2678, 0.8675, 0.3649], ["O", 0.0939, 0.6945, 0.2653], ["O", 0.3588, 0.3688, 0.784], ["Si", 0.2221, 0.0992, 0.3917], ["O", 0.8901, 0.7296, 0.4352], ["O", 0.2497, 0.4401, 0.7108], ["O", 0.8514, 0.1762, 0.5082], ["Si", 0.4364, 0.2246, 0.5666], ["Si", 0.3216, 0.5455, 0.3439], ["O", 0.9812, 0.6909, 0.623], ["Si", 0.9117, 0.0545, 0.3787], ["O", 0.9206, 0.806, 0.2759], ["O", 0.9445, 0.1963, 0.4181], ["Si", 0.2635, 0.3145, 0.7362], ["O", 0.3234, 0.1675, 0.6101], ["O", 0.5831, 0.2535, 0.5891], ["O", 0.1106, 0.1967, 0.7542], ["O", 0.4371, 0.6837, 0.3769], ["O", 0.4995, 0.1673, 0.6757], ["Si", 0.2485, 0.7191, 0.2738], ["O", 0.7702, 0.267, 0.6483], ["O", 0.7927, 0.3838, 0.5314], ["Si", 0.8131, 0.2951, 0.4915], ["Si", 0.0933, 0.4225, 0.837], ["O", 0.5533, 0.6458, 0.5569], ["O", 0.725, 0.6185, 0.3602], ["O", 0.9507, 0.6546, 0.8315], ["Si", 0.8181, 0.9554, 0.7195], ["O", 0.8013, 0.0603, 0.6827], ["O", 0.0279, 0.3109, 0.655], ["O", 0.3151, 0.7211, 0.5493], ["O", 0.2606, 0.0766, 0.4448], ["O", 0.5063, 0.6355, 0.7958], ["O", 0.3978, 0.1122, 0.5252], ["O", 0.7577, 0.6708, 0.78], ["O", 0.882, 0.635, 0.2058], ["O", 0.3285, 0.8496, 0.3119], ["O", 0.1892, 0.4424, 0.3771], ["O", 0.1202, 0.9563, 0.523], ["O", 0.8488, 0.8816, 0.3676], ["Si", 0.7432, 0.4917, 0.34], ["O", 0.672, 0.44, 0.657], ["Si", 0.714, 0.7189, 0.5768], ["O", 0.2601, 0.4833, 0.8453], ["Si", 0.624, 0.6707, 0.7552], ["O", 0.8657, 0.0088, 0.2194], ["Si", 0.1508, 0.4656, 0.674], ["Si", 0.779, 0.7401, 0.399], ["O", 0.8417, 0.5348, 0.9124], ["O", 0.9211, 0.1062, 0.3233], ["O", 0.4882, 0.4743, 0.8678], ["O", 0.1125, 0.2482, 0.4872], ["Zr", 0.924, 0.5667, 0.5646], ["Zr", 0.1749, 0.4197, 0.4475], ["H", 0.2611, 0.2028, 0.2726], ["H", 0.4227, 0.768, 0.224], ["H", 0.8907, 0.0537, 0.1888], ["H", 0.865, 0.5448, 0.1952], ["H", 0.0678, 0.0708, 0.8669], ["H", 0.7638, 0.5366, 0.8975], ["H", 0.4372, 0.4352, 0.897], ["H", 0.1331, 0.8237, 0.893]]}, "structure_after_r2scan": {"lattice_angstrom": [[11.0, 0.0, 0.0], [-5.5, 9.526, 0.0], [0.0, 0.0, 28.006]], "sites_fractional": [["Mo", 0.1593, 0.5655, 0.0558], ["S", 0.825, 0.2325, 0.9997], ["S", 0.8248, 0.2315, 0.1115], ["Mo", 0.3251, 0.8987, 0.0558], ["S", 0.9918, 0.564, 0.0009], ["S", 0.9921, 0.5652, 0.1114], ["Mo", 0.1588, 0.0661, 0.0562], ["S", 0.8257, 0.7324, 0.9994], ["S", 0.8238, 0.7329, 0.1105], ["Mo", 0.3249, 0.3986, 0.0556], ["S", 0.9928, 0.0665, 0.9998], ["S", 0.9906, 0.0653, 0.111], ["Mo", 0.4916, 0.7324, 0.055], ["S", 0.1586, 0.3991, 0.9997], ["S", 0.1587, 0.3987, 0.1115], ["Mo", 0.4916, 0.2321, 0.0561], ["S", 0.1588, 0.9007, 0.0008], ["S", 0.1581, 0.8984, 0.1118], ["Mo", 0.6585, 0.5656, 0.0551], ["S", 0.3253, 0.2318, 0.0001], ["S", 0.3253, 0.2329, 0.1118], ["Mo", 0.8245, 0.8987, 0.0549], ["S", 0.4911, 0.5647, 0.9994], ["S", 0.4921, 0.5661, 0.1109], ["Mo", 0.6584, 0.0654, 0.0555], ["S", 0.3244, 0.7324, 0.9996], ["S", 0.3263, 0.7322, 0.1111], ["Mo", 0.8246, 0.3981, 0.0558], ["S", 0.4914, 0.0657, 0.0001], ["S", 0.492, 0.065, 0.1116], ["Mo", 0.9915, 0.7322, 0.0557], ["S", 0.6575, 0.3972, 0.0001], ["S", 0.6586, 0.3999, 0.1115], ["Mo", 0.9917, 0.2328, 0.0555], ["S", 0.6581, 0.8993, 0.9993], ["S", 0.6579, 0.8982, 0.111], ["Zr", 0.5666, 0.9742, 0.3497], ["O", 0.0129, 0.2709, 0.8341], ["O", 0.4726, 0.8109, 0.4699], ["O", 0.4142, 0.5014, 0.3286], ["O", 0.2743, 0.6248, 0.2997], ["O", 0.3134, 0.2636, 0.6974], ["O", 0.2954, 0.907, 0.4872], ["O", 0.1087, 0.7414, 0.9108], ["O", 0.1397, 0.7572, 0.3865], ["O", 0.5894, 0.5727, 0.7144], ["O", 0.6947, 0.2564, 0.4503], ["O", 0.0716, 0.5022, 0.7878], ["O", 0.3854, 0.5449, 0.4524], ["O", 0.4146, 0.9609, 0.3956], ["O", 0.5899, 0.397, 0.3347], ["Si", 0.9527, 0.1697, 0.4762], ["O", 0.2181, 0.009, 0.354], ["O", 0.4725, 0.4083, 0.5457], ["Si", 0.9628, 0.4728, 0.7454], ["O", 0.1996, 0.6457, 0.4656], ["Si", 0.9809, 0.6128, 0.882], ["O", 0.7181, 0.7178, 0.6353], ["Zr", 0.9307, 0.8638, 0.5077], ["O", 0.7914, 0.6734, 0.5481], ["Si", 0.9424, 0.7049, 0.2627], ["Si", 0.2639, 0.0331, 0.4948], ["Si", 0.2298, 0.5956, 0.5772], ["O", 0.0679, 0.5291, 0.5643], ["O", 0.0661, 0.5573, 0.7006], ["Zr", 0.8295, 0.9547, 0.284], ["Zr", 0.7868, 0.2699, 0.3899], ["Si", 0.6373, 0.3018, 0.6404], ["O", 0.0683, 0.0648, 0.8285], ["O", 0.3689, 0.271, 0.2823], ["O", 0.7352, 0.0443, 0.3931], ["Si", 0.3262, 0.782, 0.494], ["O", 0.6727, 0.837, 0.7283], ["O", 0.8281, 0.9087, 0.5606], ["Si", 0.4036, 0.5092, 0.8217], ["Si", 0.8734, 0.2496, 0.6781], ["O", 0.4643, 0.5015, 0.63], ["Si", 0.4292, 0.3616, 0.3308], ["O", 0.6303, 0.8904, 0.2988], ["O", 0.865, 0.0436, 0.7735], ["O", 0.8491, 0.5193, 0.7583], ["O", 0.2359, 0.001, 0.6727], ["Si", 0.3437, 0.1639, 0.6635], ["O", 0.6535, 0.7476, 0.4338], ["O", 0.0086, 0.709, 0.5044], ["Si", 0.9016, 0.6759, 0.7803], ["O", 0.3205, 0.788, 0.2241], ["O", 0.0237, 0.7792, 0.7445], ["O", 0.9086, 0.0093, 0.4688], ["O", 0.956, 0.4385, 0.4563], ["O", 0.8769, 0.3084, 0.7317], ["O", 0.0769, 0.1261, 0.3868], ["Si", 0.4447, 0.5207, 0.5729], ["O", 0.8292, 0.5624, 0.2908], ["Si", 0.4899, 0.7035, 0.4348], ["O", 0.3482, 0.2772, 0.3786], ["Si", 0.6123, 0.5637, 0.6583], ["Si", 0.0123, 0.1529, 0.7982], ["Zr", 0.0062, 0.6428, 0.4368], ["O", 0.0309, 0.496, 0.8779], ["Zr", 0.0417, 0.8487, 0.6787], ["O", 0.2489, 0.6053, 0.6347], ["O", 0.6485, 0.179, 0.3405], ["O", 0.2916, 0.4959, 0.5593], ["O", 0.9325, 0.9398, 0.6946], ["O", 0.84, 0.4884, 0.3802], ["Si", 0.2722, 0.9006, 0.366], ["O", 0.0946, 0.7187, 0.275], ["O", 0.3596, 0.3863, 0.7823], ["Si", 0.2183, 0.123, 0.3906], ["O", 0.8952, 0.7604, 0.4362], ["O", 0.2589, 0.4715, 0.7105], ["O", 0.8516, 0.2055, 0.5081], ["Si", 0.4447, 0.2572, 0.5644], ["Si", 0.3279, 0.5765, 0.3458], ["O", 0.9879, 0.7172, 0.6239], ["Si", 0.9109, 0.0841, 0.3794], ["O", 0.922, 0.8341, 0.2778], ["O", 0.9484, 0.2275, 0.4188], ["Si", 0.2639, 0.3394, 0.7346], ["O", 0.3308, 0.2, 0.6077], ["O", 0.5829, 0.2627, 0.5862], ["O", 0.1069, 0.2294, 0.7516], ["O", 0.4411, 0.7158, 0.379], ["O", 0.5057, 0.2033, 0.6746], ["Si", 0.2523, 0.7481, 0.2767], ["O", 0.7727, 0.2845, 0.6457], ["O", 0.7947, 0.4149, 0.5311], ["Si", 0.8166, 0.3265, 0.4912], ["Si", 0.0956, 0.4417, 0.8369], ["O", 0.5611, 0.6818, 0.5599], ["O", 0.7309, 0.6496, 0.3611], ["O", 0.9616, 0.679, 0.8329], ["Si", 0.8236, 0.9776, 0.7197], ["O", 0.8082, 0.0835, 0.6829], ["O", 0.0327, 0.3365, 0.6561], ["O", 0.3205, 0.7463, 0.5506], ["O", 0.2349, 0.0774, 0.4435], ["O", 0.5109, 0.6529, 0.7937], ["O", 0.4002, 0.1587, 0.5187], ["O", 0.7715, 0.7051, 0.7827], ["O", 0.9156, 0.6808, 0.2057], ["O", 0.3365, 0.8784, 0.3144], ["O", 0.192, 0.4752, 0.3781], ["O", 0.1252, 0.9854, 0.527], ["O", 0.8509, 0.9115, 0.369], ["Si", 0.7486, 0.5226, 0.3409], ["O", 0.6852, 0.4677, 0.6485], ["Si", 0.7229, 0.7527, 0.5783], ["O", 0.2638, 0.5051, 0.8431], ["Si", 0.6356, 0.6933, 0.7554], ["O", 0.8545, 0.0284, 0.2201], ["Si", 0.1546, 0.4923, 0.6748], ["Si", 0.7832, 0.77, 0.4003], ["O", 0.8304, 0.5394, 0.9095], ["O", 0.9114, 0.1333, 0.3239], ["O", 0.4876, 0.4874, 0.8656], ["O", 0.1143, 0.2791, 0.4884], ["Zr", 0.9285, 0.5952, 0.5653], ["Zr", 0.1776, 0.4498, 0.4483], ["H", 0.2788, 0.2513, 0.2708], ["H", 0.4126, 0.7995, 0.2203], ["H", 0.9013, 0.0385, 0.1902], ["H", 0.9302, 0.61, 0.1909], ["H", 0.1065, 0.1005, 0.8596], ["H", 0.7521, 0.5365, 0.893], ["H", 0.4524, 0.4843, 0.8973], ["H", 0.1201, 0.8327, 0.9055]]}, "definitions": "The barrier for holes is the channel's valence edge less the insulator's, and that for electrons is the insulator's conduction edge less the channel's. By our own rule, the glass's valence edge passes over one filled level for every 20 anions, which in oxides usually puts it 0.2 to 0.7 eV under the highest, and with nitrogen can put it further. Its conduction edge passes over up to as many empty levels that are spread over fewer than ten atoms.", "run_times": ["r²SCAN and HSE06 on the channel in our DFT code, 2 runs (3 to 12 atoms): 8 to 30 s each on 16 vCPUs (AMD EPYC, Intel Xeon).", "melt, quench and vibrations of the glass with PET-MAD, 6 runs (105 atoms): 2,096 to 2,919 s each on 4 vCPUs (AMD EPYC).", "r²SCAN relaxation of the glass in our DFT code, 6 runs (105 atoms): 147 to 298 s each on 16 vCPUs (AMD EPYC, Intel Xeon).", "levels of the glass in our DFT code, once with HSE06 and twice with dielectric-dependent PBE0, 6 runs (105 atoms): 172 to 448 s each on 16 vCPUs (AMD EPYC, Intel Xeon).", "melt and quench of the film with PET-MAD, 16 runs (132 atoms): 1,744 to 2,681 s each on 4 vCPUs (AMD EPYC).", "relaxation of the sheet on the film with PET-MAD and D3, 16 runs (168 atoms): 246 to 754 s each on 4 vCPUs (AMD EPYC, Intel Xeon).", "r²SCAN+rVV10 relaxation of the stack in our DFT code, 16 runs (168 atoms): 66 to 124 s each on 16 vCPUs (AMD EPYC, Intel Xeon)."]}